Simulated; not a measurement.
{"property": "binding of a point defect to a dislocation", "host": "SiC", "host_structure": "4H", "dislocation": "basal 90° Shockley partial", "burgers_vector": "1/3⟨1-100⟩, 1.78 Å long", "line": "⟨11-20⟩", "glide_plane": "(0001)", "core": "Si core", "form": "glide set, with the double-period reconstruction", "defect": "Sn in place of Si", "series": ["Substitutes for Si, and its vacancy, at the basal 90° Shockley partial (Si core; double period) in 4H-SiC, by defect", "Sn in place of Si at the dislocations of 4H-SiC, by dislocation"], "definition": "The defect's energy in the perfect crystal less that at its best place found at the core, each over the same cell without it, so that a positive value means attraction. The defect is defined by the atoms added and removed, and may take any shape. The main value has the Fermi level at the middle of each method's own gap, and on each side the charge that HSE06 makes stable there, among those found. The cores' own bands keep their filling.", "cell": "A periodic cell of 896 atoms, 12.3 Å long along the line, has two straight dislocations of opposite sign, joined by a ribbon of single Shockley stacking fault. Each lies 19 Å from the nearest other, and the cell was strained to cancel its mean stress, except along the line. The two cores are chemically unlike. One dislocation takes the defect.", "method": "Plane-wave PAW DFT in our DFT code, at 0 K, with no vibrations or spin–orbit coupling. Every run has a cutoff of 330 eV (the middle of its fade, and below the program's default for many elements) and Gaussian smearing of 0.01 eV. r²SCAN relaxed the structures, at its own lattice. The values in HSE06 and a dielectric-dependent r²SCAN hybrid (15.1% exact exchange, which is 1/ε∞ in r²SCAN) are single points on those. Each supercell's energy follows our DFT code's search for lower electronic states, magnetic ones included. The reference is a perfect supercell of 896 atoms with the same length along the line. Forces are under 0.02 eV/Å, at the k-point (¼, ¼, ¼). Charged cells have Kumagai and Oba's correction, with r²SCAN's static permittivity (a mean of 10.0), and the two cells are aligned by the potential at the atoms farthest from the cores. A charge counts only where our own test finds its carriers bound to the defect, and not spread through the cell or along a core. A carrier that only a hybrid's own relaxation would trap is missed.", "search": "At the core the learned potential PET-MAD made 64 relaxations, from unlike sites and from random leaps. At each charge of the main search another learned potential relaxed 43 starts. DFT relaxed 19 structures: the lowest of those and some sites picked for their strain or bonding, and at other charges its own lowest and some with a bond opened. The perfect crystal was searched likewise, with 6 in DFT.", "known_errors": "This kind of calculation missed its small check against measurements. In Si, r²SCAN binds neutral O 44% and neutral B 90% more strongly than measured, and neutral Au 53% more weakly, though measurements average over sites. A weaker check of sites, mostly against images of nitride alloys, passed with 9 of 10: in eight cases in GaN, AlN and diamond (four from one experiment) r²SCAN puts the solute on the observed side of the core, as its size alone would, and in GaN it picks the dislocation that gathers more Al, but not the one that gathers more Mg. Binding energies in other hosts, and the charge levels, are unchecked. In 15 repeats, a cell with 1.8 times the atoms changed r²SCAN's binding by 0.025 eV (3%) on average, and by up to 0.08 eV (20%) for a charged dopant in GaAs. In 5, a longer line changed it by 0.016 eV (1%) on average. In 29 random cases, two searches from different seeds, one twice as wide and neither with exchanges of atoms, gave main values within 0.05 eV in 25. For a vacancy and an interstitial in SiC they differed by 0.6 and 0.7 eV (19 and 66%). In 6 cases the energy at some charge differed by over 0.1 eV, so the other charges and the levels are less sure. On 67 bindings in 14 semiconductors, r²SCAN in VASP differed by 0.024 eV (2%) on average, and at most by 0.18 eV (43%), for Cu in InP. That leaves out five in which VASP ended in another spin state, and those in which it gave no value. In 58 tests of r²SCAN, PBEsol and RPBE on small cells, these settings gave forces within 0.5% of those at 600 eV with the default cores.", "charge": {"at_the_core": 0, "in_the_perfect_crystal": 0}, "binding_energy_eV": {"r²SCAN": 0.95, "HSE06": 0.92, "dielectric-dependent r²SCAN hybrid": 0.97}, "agreement": "All find attraction. They span 0.05 eV, or 5% of their mean size.", "by_charge": {"+2": {"r²SCAN at the core": "4 C at 2.12–2.14 Å, 0.0 μB, but not stable while the clean core is neutral, so the core itself may hold these carriers", "r²SCAN in the perfect crystal": "leaves holes in a band"}, "+1": {"r²SCAN at the core": "4 C at 2.10–2.18 Å, 1.0 μB, but not stable while the clean core is neutral, so the core itself may hold these carriers", "r²SCAN in the perfect crystal": "not calculated"}, "0": {"r²SCAN at the core": "4 C at 2.12–2.15 Å, 0.0 μB", "r²SCAN in the perfect crystal": "4 C at 2.09 Å, 0.0 μB", "binding_eV": {"r²SCAN": 0.95, "HSE06": 0.92}}, "−2": {"r²SCAN at the core": "leaves electrons in a band", "r²SCAN in the perfect crystal": "leaves electrons in a band"}}, "charge_levels": {"about": "Transitions between the charges that count, in eV above the perfect crystal's valence edge, so with no shallow, hydrogen-like ones. HSE06 has only the charges that r²SCAN makes stable in or near its gap, at the core or in the crystal. The core's are given only within the window in which the clean core stays neutral, as judged by the clean array's bands and by opening a bond to trap two carriers.", "r²SCAN": {"crystal's_gap": 2.61, "in_the_perfect_crystal": "none found", "window": [0.48, 2.4], "at_the_core": "none found", "binding_eV_with_the_Fermi_level_at_the_window's_ends": [0.95, 0.95]}, "HSE06": {"crystal's_gap": 3.14, "in_the_perfect_crystal": "none found", "window": [0.6, 2.91], "at_the_core": "none found", "binding_eV_with_the_Fermi_level_at_the_window's_ends": [0.92, 0.92]}}, "by_place": {"about": "r²SCAN's binding at each unlike place that it relaxed, with the charge 0 there and in the perfect crystal. The crystal has hexagonal and cubic sites, and the reference is the lower, so a place of the other sort includes their difference.", "columns": ["x from the core's middle (Å)", "y", "the clean site's volume (% over the crystal's)", "nearest atoms", "binding (eV)"], "rows": [[0.1, -2.0, 8.1, "4 C at 2.12–2.15 Å", 0.95], [0.0, -2.0, 6.8, "4 C at 2.10–2.18 Å", 0.75], [2.9, -2.0, 4.0, "4 C at 2.11–2.14 Å", 0.68], [0.4, 0.6, 11.1, "3 C + 1 Si at 2.07–2.47 Å", 0.11], [-2.3, 0.6, 14.5, "3 C + 1 Si at 2.08–2.45 Å", 0.1], [5.4, 10.5, 0.2, "4 C at 2.08 Å", -0.14, "between the dislocations"], [1.8, 3.1, -5.3, "4 C at 2.05–2.09 Å", -0.69]]}, "structures_in_r²SCAN": {"about": "Of the main states. Atoms are given in Å from the guest, with z along the line, and at the core y normal to (0001). The crystal's nearest neighbours are 1.89 Å apart. A Löwdin charge depends on its basis, and suits only a comparison of the two places.", "clean_core": {"period_ang": 6.16, "in_6.16_ang_of_line": {"rings_of_3_4_5_or_7_atoms": {"5": 4, "7": 8}, "atoms_without_their_four_usual_neighbours": {"Si bonded to 3 C and 1 Si": 4}}, "shortest_and_longest_bonds_ang": {"Si–C": [1.83, 2.04], "Si–Si": [2.33, 2.33]}, "least_and_greatest_bond_angle_deg": [94, 134]}, "at_the_core": {"ang_from_the_core's_middle": 2.0, "side": "away from the extra half-plane (stretched)", "clean_site's_Voronoi_volume_percent_over_the_crystal's": 8.1, "clean_site's_neighbours": {"C": 4}, "electron's_potential_energy_at_the_clean_site_over_the_far_atoms'_eV": -0.38, "nearest_atoms": "4 C at 2.12–2.15 Å", "ang_off_its_site": 0.03, "host_atoms_that_moved_over_0.3_bonds": 0, "Lowdin_charge_e": 1.1, "moment_added_to_the_cell_muB": 0.0, "atoms": ["Sn 0.00 0.00 0.00", "C 0.58 2.04 0.15", "C -1.19 -0.67 1.63", "C 2.01 -0.71 -0.07", "C -1.20 -0.67 -1.66", "Si -0.45 2.68 -1.23", "Si -0.28 0.03 3.11", "Si -0.28 0.02 -3.11", "Si 1.79 -2.57 -0.06", "Si -1.04 -2.56 1.51", "C -0.08 -3.15 -0.05", "Si -1.05 -2.56 -1.60", "Si 2.84 -0.02 1.48", "Si 2.80 -0.01 -1.63", "Si 0.26 2.70 1.87", "Si -3.01 -0.04 1.48"]}, "in_the_perfect_crystal": {"nearest_atoms": "4 C at 2.09 Å", "ang_off_its_site": 0.0, "host_atoms_that_moved_over_0.3_bonds": 0, "Lowdin_charge_e": 1.09, "moment_added_to_the_cell_muB": 0.0, "relaxation_volume_from_the_cell's_pressure_ang3": 9.6, "atoms": ["Sn 0.00 0.00 0.00", "C -0.99 -0.70 -1.70", "C -0.99 -0.70 1.70", "C 1.97 -0.70 0.00", "C 0.00 2.09 0.00", "Si -0.02 -0.01 -3.12", "Si -0.02 -0.01 3.12", "Si 2.71 -0.01 -1.55", "Si 2.71 -0.01 1.55", "Si -2.70 -0.01 -1.57", "Si -2.70 -0.01 1.57", "Si 1.80 2.56 0.00", "Si -0.90 2.57 -1.56", "Si -0.90 2.57 1.56", "Si 1.81 -2.56 0.00", "Si -0.91 -2.56 1.57", "Si -0.91 -2.56 -1.57"]}}, "run_times": ["r²SCAN relaxation of the host alone in the dipole's cell, with a search for lower electronic states, in our DFT code (896 atoms): 516 s on 32 vCPUs (AMD EPYC).", "a search of a defect's sites and shapes, with the learned potential PET-MAD, 2 runs (896 atoms): 229 to 257 s each on 16 vCPUs (AMD EPYC).", "r²SCAN relaxation of the defect in the dipole's cell, with a search for lower electronic states, in our DFT code, 19 runs (896 atoms): 32 to 91 s each on one H100.", "relaxations with a learned potential, and not DFT, 7 runs (896 atoms): 6 to 17 s each on one shared H100.", "HSE06 single point of the defect in the dipole's cell, with a search for lower electronic states, in our DFT code, 2 runs (896 atoms): 62 to 64 s each on one H100.", "HSE06 single point of the host alone in the dipole's cell, with a search for lower electronic states, in our DFT code (896 atoms): 58 s on one H200.", "r²SCAN relaxation of carriers that the clean core traps, in the dipole's cell, with a search for lower electronic states, in our DFT code, 2 runs (896 atoms): 600 to 648 s each on 32 vCPUs (AMD EPYC).", "HSE06 single point of carriers that the clean core traps, in the dipole's cell, with a search for lower electronic states, in our DFT code (896 atoms): 62 s on one H200.", "dielectric-dependent r²SCAN hybrid single point of the defect in the dipole's cell, with a search for lower electronic states, in our DFT code (896 atoms): 92 s on one H100.", "dielectric-dependent r²SCAN hybrid single point of the host alone in the dipole's cell, with a search for lower electronic states, in our DFT code (896 atoms): 86 s on one H100.", "r²SCAN relaxation of the host alone in the perfect supercell, with a search for lower electronic states, in our DFT code (896 atoms): 455 s on 32 vCPUs (AMD EPYC).", "r²SCAN relaxation of the defect in the perfect supercell, with a search for lower electronic states, in our DFT code, 6 runs (896 atoms): 32 to 41 s each on one H100.", "HSE06 single point of the defect in the perfect supercell, with a search for lower electronic states, in our DFT code (896 atoms): 72 s on one H100.", "HSE06 single point of the host alone in the perfect supercell, with a search for lower electronic states, in our DFT code (896 atoms): 61 s on one H200.", "dielectric-dependent r²SCAN hybrid single point of the defect in the perfect supercell, with a search for lower electronic states, in our DFT code (896 atoms): 118 s on one H100.", "dielectric-dependent r²SCAN hybrid single point of the host alone in the perfect supercell, with a search for lower electronic states, in our DFT code (896 atoms): 88 s on one H100."]}